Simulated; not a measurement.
{"formula": "GdCoGa5", "space_group": "P4/mmm", "property": "magnetic ground state among collinear orders", "method": {"name": "r²SCAN", "program": "dft", "known_error": "On compounds whose moments are Gd's in our tests, it told rightly whether a magnet has a net moment or is an antiferromagnet in 74 of 88, and gave a net moment to 14 of the 68 antiferromagnets. Its competing phases and elements may have used one too. Put on one zero, their energies agreed within 0.13 meV per atom in nine of ten, but about one magnetic run in fifty ended in another state."}, "notes": ["The moments are spins alone, and a site's is that within a sphere whose radius is about 0.4 of its atom's shortest bond.", "r²SCAN can choose the wrong magnetic order in a metal."], "caution": "Some of these results are doubtful; see the notes after them.", "structure": {"cell": {"a": 4.2, "c": 6.785}, "sites": [["Gd", "1a", 0, 0, 0], ["Co", "1b", 0, 0, 0.5], ["Ga", "1c", 0.5, 0.5, 0], ["Ga", "4i", 0, 0.5, 0.3129]], "relaxed_in": "r²SCAN", "starting_structure": "a calculated one from the Open Quantum Materials Database"}, "values": {"magnetic_order": "antiferromagnetic", "kind_of_order_is_decided_in_this_method": true, "net_moment_μB_per_formula_unit": 0.0, "site_moments_μB": {"Gd": [7.09, -7.09], "Co": [0.03, -0.03]}, "list_of_orders": [{"order": "the ground state's order (spins opposed in half of the Gd–Gd pairs at 4.20 Å and none at 6.79 Å)", "energy_meV_per_magnetic_atom": -22}, {"order": "spins opposed in half of the Gd–Gd pairs at 4.20 Å and all at 6.79 Å", "energy_meV_per_magnetic_atom": -21}, {"order": "spins opposed in all of the Gd–Gd pairs at 4.20 Å and none at 6.79 Å", "energy_meV_per_magnetic_atom": -12.1}, {"order": "spins opposed in all of the Gd–Gd pairs at 4.20 Å and all at 6.79 Å", "energy_meV_per_magnetic_atom": -7.8}, {"order": "parallel spins", "energy_meV_per_magnetic_atom": 0}]}, "ground_state": {"method": "r²SCAN", "program": "dft", "energy_above_hull_meV_per_atom": 0}, "notes_on_the_results": {"notes": ["By their coarse meshes of k-points, the list's energies can be several meV off.", "Spins are opposed in half of the Gd–Gd pairs at 4.20 Å and in all at 5.94 Å. The spins form alternating (100) layers, 4.2 Å apart.", "This is the lowest state found from six collinear starts. The list's distances and energies, per Gd, are from rougher runs with fewer k-points, on the structure relaxed from parallel spins. With the two compared states relaxed and with the full k-points, this state lies 21 meV per Gd below parallel spins. The list leaves out further states, from −2.7 up."]}}